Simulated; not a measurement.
{"formula": "InOF", "space_group": "P4_12_12", "property": "effective masses", "method": {"name": "r²SCAN without spin–orbit coupling or phonons, as the bare bands' conductivity masses, averaged over each edge's carriers at 300 K", "program": "The DFT code and BoltzTraP2 26.3.1", "known_error": "We have no test on bands as narrow as its holes', whose masses depend strongly on the functional, and whose real carriers often hop as small polarons, while in our tests the electrons' masses of 12 semiconductors were 8% off HSE06's."}, "notes": ["A carrier's mass is the harmonic mean over directions.", "The distance to the next band is the least at one k-point, among the states within 0.1 eV of the edge.", "The remaining notes are on the crystal's structure and ground state.", "The gap of an oxide of Zn, Cd, In or tetravalent Sn in r²SCAN is often half the real one."], "caution": "The crystal's structure or ground state is in some doubt; see the notes after the results.", "values": {"electron_mass_mₑ": 0.31, "electron_masses_by_direction_mₑ": {"in the ab plane": 0.32, "along c": 0.27}, "electron_density_of_states_mass_mₑ": 0.3, "effective_density_of_conduction_states_at_300_K_per_cm3": 4.2e+18, "conduction_bottom_at": "Γ", "distance_to_the_next_conduction_band_eV": 4.57, "hole_mass_mₑ": 3.4, "hole_masses_by_direction_mₑ": {"in the ab plane": 3.2, "along c": 3.9}, "hole_density_of_states_mass_mₑ": 3.1, "effective_density_of_valence_states_at_300_K_per_cm3": 1.4e+20, "valence_top_at": "Γ", "distance_to_the_next_valence_band_eV": 0.26}, "structure": {"cell": {"a": 4.989, "c": 6.591}, "sites": [["In", "4a", 0.0321, 0.0321, 0], ["O", "4a", 0.3275, 0.3275, 0], ["F", "4a", 0.7112, 0.7112, 0]], "relaxed_in": "r²SCAN", "starting_structure": "a calculated one from the Open Quantum Materials Database"}, "ground_state": {"method": "r²SCAN", "program": "dft", "energy_above_hull_meV_per_atom": 54, "magnetic_order": "none"}, "notes_on_the_results": {"notes": ["The remaining notes are on the crystal's structure and ground state.", "The crystal lies 54 meV per atom above another structure of this formula, one from the Materials Project in space group Fddd."]}, "run_times": {"this_property": ["r²SCAN single point with band energies, 4 runs (12 atoms, 64 k-points): from 15 s (bands at 48 k-points) to 22 s (bands at 94 k-points) on 4 vCPUs (AMD EPYC), summing to 73 s.", "r²SCAN single point with band energies, 2 runs (12 atoms, 64 k-points, bands at 320 k-points): 12 to 15 s each on 16 vCPUs (AMD EPYC).", "BoltzTraP2, band interpolation and Boltzmann transport (12 atoms, 5 bands, 249 irreducible k-points): 13 s on 4 vCPUs (AMD EPYC).", "Together these used 13 vCPU-minutes."]}}